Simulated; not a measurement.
{"formula": "Al3CrS6", "space_group": "R3", "property": "Bader charges", "method": {"name": "r²SCAN, with Bader's analysis of the density", "program": "our DFT code", "known_error": "In our tests on over 100 crystals, our DFT code's and VASP's mean charges of an element differed by 0.01 e in the median, and by about 0.3 e at most, in perchlorates, where our DFT code's match a calculation with all the electrons."}, "notes": ["A Bader charge is not an oxidation state: in a salt it's usually smaller, and in an alloy it also counts how the atoms share the space.", "Our own script averages the atoms' charges, and gives any maximum of the density on a bond between two like atoms of a non-metal or metalloid to those atoms.", "The remaining notes are on the crystal's structure and ground state.", "r²SCAN can choose the wrong magnetic order, or give one to a crystal that really has none."], "caution": "The crystal's structure or ground state is in some doubt; see the notes after the results.", "values": {"mean_charges_e": {"Al": 2.37, "Cr": 1.41, "S": -1.42}, "mean_basin_volumes_Å3": {"Al": 4.6, "Cr": 9.6, "S": 25.6}}, "structure": {"cell": {"a": 6.009, "c": 16.947}, "sites": [["Al", "3a", 0, 0, 0], ["Al", "3a", 0, 0, 0.1782], ["Al", "3a", 0, 0, 0.4976], ["Cr", "3a", 0, 0, 0.8225], ["S", "9b", 0.0099, 0.3216, 0.0878], ["S", "9b", 0.0208, 0.6771, 0.5778]], "relaxed_in": "r²SCAN", "starting_structure": "a calculated one from the Alexandria database"}, "ground_state": {"method": "r²SCAN", "program": "our DFT code", "energy_above_hull_meV_per_atom": 38, "magnetic_order": "antiferromagnetic"}, "notes_on_the_results": {"notes": ["The remaining notes are on the crystal's structure and ground state.", "Without a U, the gap in r²SCAN of a compound with moments on an open d shell can be several times too narrow."]}, "run_times": {"this_property": ["Our DFT code, r²SCAN single point with Bader charges (20 atoms, 108 k-points, spin-polarised): 59 s on 16 vCPUs (AMD EPYC)."]}}